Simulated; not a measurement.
{"formula": "Sr2MgGa4Sn3", "space_group": "P-4m2", "property": "orbital make-up of the electronic states", "method": {"name": "r²SCAN, with Löwdin's projections of the states", "program": "our DFT code", "known_error": "In our tests on 61 crystals, our DFT code and VASP agreed within 0.05 eV on a centre and 1 point on a share nine times in ten, but another choice of orbitals often changes a share by 10 to 60% of itself, and typically moves a centre by 0.1 eV, or by 0.3 for an early metal's d and 0.7 for a metal's p."}, "notes": ["Our DFT code projects the states on free atoms' orbitals, made orthogonal by Löwdin's method, and our own script averages over energy, so counts and shares are approximate.", "A shell's centre is the mean energy of the middle 80% of its filled states, over all its element's atoms, and its marks are the means around their 10% and 90% points. Its count includes its share of the bonds, so a formally empty shell has one too.", "Energies are from the Fermi level, and states are counted down to −17 eV. A shell may have gaps between its marks, so its centre is a mean and needn't be a level. Weight in a distant band can pull a mark far out, and the centre too.", "Densities of states are of both spins, and are converged to about 5%, except beside narrow peaks and in dips. Those at the Fermi level are averaged over about 0.1 eV, so beside a steep edge they take in its tail.", "The rest of the states lies in shells that aren't named, such as most elements' outer s, or in no orbital, as between the atoms. Most metals' empty p shells aren't projected on, so their neighbours' counts and shares take in part of that weight.", "The empty d shell of Sr is projected on for the shares, and not for the counts.", "The d shell of Sr is wide enough to take in part of the neighbours' states, so its weight at the Fermi level can be too high.", "These states are calculated without spin–orbit coupling, which would split Sn 5p.", "The remaining notes are on the crystal's structure and ground state.", "r²SCAN puts grey tin, the reference for Sn, about 0.1 eV per atom too far below white tin, the metal (against the real difference in Mehl et al., arXiv:2010.07168). So a metal's formation energy can be about 0.1 eV too high for each Sn atom, as our fit to measured intermetallics also finds, with a wide scatter. That changes its energy above the hull only where elemental Sn is a competing phase."], "values": {"filled_shells": {"Ga 4s": {"electrons_per_atom": 1.3, "centre_eV": -6.34, "lower_mark_eV": -9.9, "upper_mark_eV": -1.6}, "Ga 4p": {"electrons_per_atom": 2.5, "centre_eV": -3.21, "lower_mark_eV": -8.4, "upper_mark_eV": -0.7}, "Sn 5s": {"electrons_per_atom": 1.3, "centre_eV": -7.94, "lower_mark_eV": -10.2, "upper_mark_eV": -3.0}, "Sn 5p": {"electrons_per_atom": 2.9, "centre_eV": -3.55, "lower_mark_eV": -7.3, "upper_mark_eV": -1.1}}, "states_at_the_fermi_level_per_eV_per_atom": 0.31, "mean_states_per_eV_per_atom_in_ranges_from_the_fermi_level": {"−1.5 to 0 eV": 0.35, "−0.3 to 0 eV": 0.28, "0 to 0.3 eV": 0.38, "0 to 1.5 eV": 0.43}, "shares_at_the_fermi_level_percent": {"Ga 4p": 38, "Sn 5p": 16, "Sr 4d": 15, "Ga 4s": 12, "Sn 5s": 8, "the rest": 11}, "states_at_the_fermi_level_per_eV_per_atom_of_its_element": {"Sr 4d": 0.23, "Ga 4s": 0.095, "Ga 4p": 0.3, "Sn 5s": 0.081, "Sn 5p": 0.17}}, "structure": {"cell": {"a": 4.856, "c": 10.891}, "sites": [["Sr", "2g", 0, 0.5, 0.2554], ["Mg", "1a", 0, 0, 0], ["Ga", "1c", 0.5, 0.5, 0.5], ["Ga", "1d", 0, 0, 0.5], ["Ga", "2g", 0, 0.5, 0.8715], ["Sn", "1b", 0.5, 0.5, 0], ["Sn", "2g", 0, 0.5, 0.6253]], "relaxed_in": "r²SCAN", "starting_structure": "a calculated one from the Alexandria database"}, "ground_state": {"method": "r²SCAN", "program": "our DFT code", "energy_above_hull_meV_per_atom": 118, "magnetic_order": "none"}, "notes_on_the_results": {"notes": ["Within 1.5 eV of the Fermi level the density of states, per eV and atom and averaged over about 0.1 eV, is highest (0.56) at the upper end of that range. Within 1.5 eV of the Fermi level it is lowest (0.20) at −0.65 eV."]}, "run_times": {"this_property": ["Our DFT code, r²SCAN single point with density of states, 2 runs (10 atoms, 256 k-points, 1,176-point k-mesh for the density of states): 50 to 55 s each on 16 vCPUs (Intel Xeon).", "Of these, the runs added for the analysis of the shells (methods run: r²SCAN) used 13 vCPU-minutes.", "Of these, the runs added for the analysis of the Fermi level (methods run: r²SCAN) used 15 vCPU-minutes.", "A calculation may also rest on runs that weren't added for it."]}}